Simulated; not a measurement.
{"formula": "NiAuSb2", "space_group": "P-3m1", "property": "Bader charges", "method": {"name": "r²SCAN, with Bader's analysis of the density", "program": "our DFT code", "known_error": "In our tests on over 100 crystals, our DFT code's and VASP's mean charges of an element differed by 0.01 e in the median, and by about 0.3 e at most, in perchlorates, where our DFT code's match a calculation with all the electrons."}, "notes": ["A Bader charge is not an oxidation state: in a salt it's usually smaller, and in an alloy it also counts how the atoms share the space.", "Our own script averages the atoms' charges, and gives any maximum of the density on a bond between two like atoms of a non-metal or metalloid to those atoms.", "Electrons between the atoms, as in an electride, count as an atom's unless the density has a maximum there.", "The values leave out spin–orbit coupling."], "values": {"mean_charges_e": {"Ni": -0.14, "Au": -0.49, "Sb": 0.31}, "mean_basin_volumes_Å3": {"Ni": 12.9, "Au": 22.6, "Sb": 23.0}}, "structure": {"cell": {"a": 4.171, "c": 5.407}, "sites": [["Ni", "1a", 0, 0, 0], ["Au", "1b", 0, 0, 0.5], ["Sb", "2d", "1/3", "2/3", 0.2036]], "relaxed_in": "r²SCAN", "starting_structure": "a calculated one, made by putting other elements into a structure from the Materials Project or the Crystallography Open Database and relaxing it with the learned potential PET-OMat"}, "ground_state": {"method": "r²SCAN", "program": "our DFT code", "energy_above_hull_meV_per_atom": 12, "magnetic_order": "none"}, "run_times": {"this_property": ["Our DFT code, r²SCAN single point with Bader charges (4 atoms, 2,916 k-points): 24 s on 4 vCPUs (AMD EPYC)."]}}